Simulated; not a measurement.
{"formula": "Na3Mn4F12", "space_group": "Im-3", "property": "magnetic ground state among collinear orders", "method": {"name": "r²SCAN+U (U = 1.7 eV on Mn)", "program": "dft", "known_error": "On oxides and halides with a U in our tests, it told rightly whether a magnet has a net moment or is an antiferromagnet in 158 of 184, missed measured ordered moments by 0.3 μB on average, and gave an order to 10 of 11 that really have none. Its competing phases and elements may have used any of our builds. Put on one zero, their energies agreed within 0.13 meV per atom in nine of ten, but about one magnetic run in fifty ended in another state."}, "notes": ["The moments are spins alone, and a site's is that within a sphere whose radius is about 0.4 of its atom's shortest bond.", "The polarisation is averaged over about 0.1 eV."], "caution": "Some of these results are doubtful; see the notes after them.", "values": {"magnetic_order": "ferromagnetic", "kind_of_order_is_decided_in_this_method": true, "net_moment_μB_per_formula_unit": 19.0, "magnetisation_T": 0.88, "site_moments_μB": {"Mn": 4.08, "F": 0.04}, "spin_polarisation_at_fermi_level_percent": 100, "whole_band_gap_of_the_insulating_spin_eV": 7.77, "list_of_orders": [{"order": "parallel spins", "energy_meV_per_magnetic_atom": 0}, {"order": "spins opposed in 1/6 of the Mn–Mn pairs at 3.98 Å and 1/3 at 5.62 Å", "energy_meV_per_magnetic_atom": 13.6}, {"order": "spins opposed in 1/3 of the Mn–Mn pairs at 3.98 Å and 2/3 at 5.62 Å", "energy_meV_per_magnetic_atom": 26}, {"order": "spins opposed in 1/3 of the Mn–Mn pairs at 3.98 Å and half at 5.62 Å", "energy_meV_per_magnetic_atom": 27}, {"order": "spins opposed in all of the Mn–Mn pairs at 3.98 Å and none at 5.62 Å", "energy_meV_per_magnetic_atom": 169}]}, "structure": {"cell": {"a": 7.953}, "sites": [["Na", "6b", 0, 0.5, 0.5], ["Mn", "8c", 0.25, 0.25, 0.25], ["F", "24g", 0, 0.2078, 0.303]], "relaxed_in": "r²SCAN+U (U = 1.7 eV on Mn)", "starting_structure": "a calculated one from the Alexandria database"}, "ground_state": {"method": "r²SCAN+U", "program": "dft", "energy_above_hull_meV_per_atom": 15}, "notes_on_the_results": {"notes": ["By their coarse meshes of k-points, the list's energies can be several meV off.", "The pairs that F bridges at over 140° are Mn–F–Mn at 3.98 Å (150°).", "This is the lowest state found from six collinear starts. The list's distances and energies, per Mn, are from rougher runs with fewer k-points, on the structure relaxed from parallel spins. With the two compared states relaxed and with the full k-points, the best other state (spins opposed in 1/3 of the pairs at 3.98 Å and 2/3 at 5.62 Å) lies 11.6 meV per Mn higher. The list leaves out further states, from +45 up.", "The best other state, which lay at +26 meV per Mn in the rougher runs, has relaxed into a structure that differs from the ground state's by a strain of up to 1.6% and shifts of up to 0.05 Å. A start with parallel spins that is relaxed from there reaches no clearly lower form.", "The electrons with a U may settle in several states, and this is the lowest that a search found in this cell.", "It is a half-metal, with its gap in the minority spin.", "The crystal comes out as a metal with its U, which suits insulators: a U favours moments, and an order of charges or orbitals that would open a gap can be missed."]}}